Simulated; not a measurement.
{"formula": "LaIrAl2", "space_group": "R-3m", "property": "electric field gradients and quadrupole couplings", "method": {"name": "r²SCAN", "program": "dft", "known_error": "These runs use's own PAW data, which differ from the ground state's."}, "notes": ["The gradients are for atoms at rest. Vzz is the tensor's principal value of largest size. A coupling is the size of eQVzz/h, for the isotope's tabulated quadrupole moment Q (Stone, IAEA, INDC(NDS)-0833, 2021).", "Spin–orbit coupling is left out, which can move the gradients at and beside Ir. In our tests it moved some heavy elements' by next to nothing, and Bi's in Bi₂Se₃ by over half."], "caution": "Some of these results are doubtful; see the notes after them.", "structure": {"cell": {"a": 4.244, "c": 16.545}, "sites": [["La", "3a", 0, 0, 0], ["Ir", "3b", 0, 0, 0.5], ["Al", "6c", 0, 0, 0.2024]], "relaxed_in": "r²SCAN", "starting_structure": "a calculated one from the Alexandria database"}, "values": {"sites": {"La": {"Vzz_1e21_V_per_m2": -3.32, "asymmetry": 0.0, "isotope": "139La", "quadrupole_coupling_size_MHz": 16.5, "highest_NQR_line_MHz": 3.54}, "Ir": {"Vzz_1e21_V_per_m2": 4.55, "asymmetry": 0.0, "Vzz_axis": "along c", "isotope": "191Ir", "quadrupole_coupling_size_MHz": 89.8, "highest_NQR_line_MHz": 44.9}, "Al": {"Vzz_1e21_V_per_m2": 3.11, "asymmetry": 0.0, "isotope": "27Al", "quadrupole_coupling_size_MHz": 11.0, "highest_NQR_line_MHz": 3.3}}}, "ground_state": {"method": "r²SCAN", "program": "dft", "energy_above_hull_meV_per_atom": 78, "magnetic_order": "none"}, "notes_on_the_results": {"notes": ["By Löwdin's projections in the DFT code, Ir's d orbitals hold 8.17 electrons, and dxy + dx²−y² − (dxz + dyz)/2 − dz² is −0.01, with z along the axis of Vzz. These counts move charge from anions to cations, so they compare only between sites with like neighbours, and to about 0.03 electron. A positive imbalance makes Vzz more positive, but uneven p orbitals, which aren't counted, often outweigh it.", "The gradient at Ir is less sure than the known error says.", "At La and Al, a coarser mesh of k-points may change the gradient by up to a quarter, or by 0.04 × 10²¹ V/m² where it is small.", "The remaining notes are on the crystal's structure and ground state.", "The crystal lies 78 meV per atom above another structure of this formula, one built by analogy with a form of LaIrIn₂, in space group Cmcm."]}, "run_times": {"this_property": ["r²SCAN single point with electric field gradients (4 atoms, 12,544 k-points): 65 s on 4 vCPUs (Intel Xeon).", "r²SCAN single point with electric field gradients on a coarser k-mesh as a check (4 atoms, 5,324 k-points): 74 s on 4 vCPUs (Intel Xeon).", "r²SCAN single point (4 atoms, 2,560 k-points): 26 s on 4 vCPUs (Intel Xeon).", "Together these used 11 vCPU-minutes."]}}